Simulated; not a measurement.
{"formula": "NaGaGe2O6", "space_group": "C2/c", "property": "Seebeck coefficient against doping and temperature", "of": {"carriers": "holes"}, "method": {"name": "Boltzmann equation at a constant relaxation time, on r²SCAN's bands with spin–orbit coupling", "program": "The DFT code and BoltzTraP2 26.3.1", "known_error": "In our only tests with gaps over 1 eV in r²SCAN, on three oxides and TiCoSb, whose gaps reach 2.2 eV, it fell short of all 14 measured coefficients, typically by a third."}, "notes": ["BoltzTraP2 interpolated the bands from 190 k-points that symmetry leaves distinct, and misses further points near the edges by about 1 meV.", "Each mass is that of one parabolic band with as many holes and the same conductivity or Seebeck coefficient.", "The values without an axis are for grains of all orientations side by side. In so low a symmetry the axes are the conductivity's principal ones, which are found anew at each doping and temperature.", "While one sign of carrier conducts, the coefficient depends on how the relaxation time changes with energy, and not on its length. The second set of values has scattering in proportion to the density of states, which in doped crystals missed measurements by more, nearly always falling short, and sometimes had the wrong sign.", "Doping only moves the Fermi level in the static crystal's bands, which is crude at 10²¹ per cm³. Phonon drag and polarons are left out, and whether the crystal can be so doped or so heated isn't calculated.", "The remaining notes are on the crystal's structure and ground state.", "The gap in r²SCAN is typically 20 to 30% too narrow, by our tests."], "caution": "Some of these results are doubtful; see the notes after them.", "values": {"net_doping_per_cm3": [1e+18, 1e+19, 1e+20, 1e+21], "seebeck_coefficient_microvolt_per_K": {"300 K": [675, 478, 284, 132], "600 K": [787, 589, 392, 205], "900 K": [838, 640, 442, 248]}, "seebeck_coefficient_with_scattering_by_density_of_states_microvolt_per_K": {"300 K": [606, 408, 212, 38], "600 K": [703, 505, 307, 121], "900 K": [766, 568, 370, 177]}, "seebeck_coefficient_by_axis_microvolt_per_K": {"best conducting": {"300 K": [671, 473, 278, 131], "600 K": [788, 590, 393, 208], "900 K": [841, 643, 445, 251]}, "second": {"300 K": [674, 477, 283, 132], "600 K": [792, 594, 397, 212], "900 K": [844, 645, 447, 252]}, "third": {"300 K": [685, 487, 294, 133], "600 K": [779, 581, 383, 191], "900 K": [826, 628, 430, 234]}}, "conductivity_over_relaxation_time_1e18_per_ohm_m_s": {"300 K": [0.0072, 0.072, 0.71, 5.8], "600 K": [0.0048, 0.048, 0.48, 4.3], "900 K": [0.0034, 0.034, 0.33, 3.1]}, "conductivity_over_relaxation_time_by_axis_1e18_per_ohm_m_s": {"best conducting": {"300 K": [0.0093, 0.093, 0.91, 7.1], "600 K": [0.0061, 0.061, 0.6, 5.4], "900 K": [0.0043, 0.043, 0.43, 4.0]}, "second": {"300 K": [0.007, 0.07, 0.69, 5.7], "600 K": [0.0047, 0.047, 0.47, 4.3], "900 K": [0.0034, 0.034, 0.34, 3.2]}, "third": {"300 K": [0.0053, 0.053, 0.52, 4.7], "600 K": [0.0036, 0.036, 0.36, 3.1], "900 K": [0.0024, 0.024, 0.24, 2.2]}}, "fermi_level_below_the_valence_band_top_eV": {"300 K": [-0.14, -0.08, -0.02, 0.07], "600 K": [-0.35, -0.23, -0.11, 0.02], "900 K": [-0.59, -0.41, -0.23, -0.05]}, "conductivity_mass_in_electron_masses": {"300 K": [3.9, 3.9, 4.0, 4.8], "600 K": [5.8, 5.8, 5.9, 6.6], "900 K": [8.4, 8.4, 8.5, 9.1]}, "seebeck_mass_in_electron_masses": {"300 K": [4.1, 4.1, 4.2, 5.1], "600 K": [4.9, 4.9, 4.9, 5.0], "900 K": [4.8, 4.8, 4.8, 4.8]}, "highest_power_factor_over_relaxation_time_1e10_W_per_m_K2_s": {"300 K": 10, "600 K": 18, "900 K": 19}, "doping_at_that_power_factor_per_cm3": {"300 K": 1e+21, "600 K": 1e+21, "900 K": 1e+21}, "seebeck_coefficient_at_that_power_factor_microvolt_per_K": {"300 K": 132, "600 K": 205, "900 K": 248}, "gap_of_these_bands_eV": 3.66}, "structure": {"cell": {"a": 9.92, "b": 8.81, "c": 5.465, "beta": 107.34}, "sites": [["Na", "4e", 0, 0.1959, 0.25], ["Ga", "4e", 0, 0.593, 0.25], ["Ge", "8f", 0.2116, 0.0962, 0.7734], ["O", "8f", 0.1034, 0.4188, 0.1269], ["O", "8f", 0.1374, 0.0132, 0.9946], ["O", "8f", 0.142, 0.2749, 0.692]], "relaxed_in": "r²SCAN", "starting_structure": "a measured one from the Crystallography Open Database"}, "ground_state": {"method": "r²SCAN", "program": "dft", "energy_above_hull_meV_per_atom": 0, "magnetic_order": "none"}, "notes_on_the_results": {"notes": ["The bands have a gap of 3.66 eV, against a gap of 3.66 eV without spin–orbit coupling.", "Within 0.3 eV of their top, the valence bands have maxima at the zone-boundary point k = (1, 0, 0) (one valley), at a point near k = (0.02, 0.68, 0) (2 valleys, 0.10 eV lower), at the zone-boundary point k = (0, 0, 0.5) (one valley, 0.24 eV lower), at a point near k = (0.5, 0.2, 0.04) (2 valleys, 0.27 eV lower) and further off at other points. Here k is in the reciprocal axes of the conventional cell. Valleys with a barrier of under 15 meV between them count as one.", "The highest power factor is sought among the dopings of 10¹⁷ to 10²¹ per cm³ that give the coefficient the carriers' own sign, and leave the Fermi level within 0.5 eV of the gap. At 300, 600 and 900 K it is still rising at one of those limits."]}, "run_times": {"this_property": ["r²SCAN+SOC single point with band energies, 3 runs (20 atoms, 45 k-points): from 25 s (bands at 46 k-points) to 51 s (bands at 133 k-points) on 16 vCPUs (AMD EPYC), summing to 1.8 min.", "BoltzTraP2, band interpolation and Boltzmann transport (20 atoms, 14 bands, 190 irreducible k-points): 7 s on 4 vCPUs (Intel Xeon).", "BoltzTraP2, band interpolation and search for valleys (20 atoms, 14 bands, 190 irreducible k-points): 2 s on 4 vCPUs (Intel Xeon).", "Together these used 29 vCPU-minutes."]}}